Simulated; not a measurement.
{"formula": "CoB", "space_group": "Pnma", "property": "phonon-limited electrical resistivity", "method": {"name": "An attempt at harmonic phonons and their coupling to the electrons by linear response in r²SCAN, without spin–orbit coupling, and then at the Boltzmann equation, whose result our own script scales to the converged plasma energy", "program": "dft"}, "notes": ["The DFT code relaxed the crystal again in r²SCAN, where its volume is the same. Linear response gave its harmonic phonons and their coupling to the electrons, on a mesh that stands for a supercell 12 Å wide. The electrons' smearing of 0.4 eV, with which the phonons were calculated, can hide a weak charge-density wave. For the sums over the Fermi surface, the phonons and their coupling were interpolated onto a much denser mesh."], "caution": "Some of these results are doubtful; see the notes after them.", "structure": {"cell": {"a": 5.114, "b": 3.044, "c": 3.881}, "sites": [["Co", "4c", 0.1771, 0.25, 0.1275], ["B", "4c", 0.0323, 0.25, 0.6251]], "relaxed_in": "r²SCAN", "starting_structure": "a measured one from the Crystallography Open Database"}, "values": {"resistivity_300K_microohm_cm": null}, "ground_state": {"method": "r²SCAN", "program": "dft", "energy_above_hull_meV_per_atom": 0, "magnetic_order": "none"}, "notes_on_the_results": {"notes": ["No value is given. It is a semimetal or a poor metal, with a plasma energy of 0.5 eV in r²SCAN, whose few carriers depend too much on the functional and the mesh.", "The run's numbers follow all the same. They may be far off.", "By the Boltzmann equation, phonons give a perfect crystal 102 μΩ cm at 300 K, as the inverse of its mean conductivity. It is 128 along a, 121 along b and 75.6 along c.", "Carriers, in r²SCAN: a plasma energy of 0.53 eV, 0.05 states per eV per atom at the Fermi level, and a root mean square speed of 0.12 × 10⁶ m/s. The plasma energy is a root mean square over directions. It is 0.491 along a, 0.474 along b and 0.618 along c. The density of states is averaged over much less than 0.1 eV, and a mean over that range differs from it.", "Scattering: λ = 0.04, and λ_tr = 0.03 with each collision counted by how much it turns the current. Half of λ_tr comes from phonons under 29.6 meV. The lifetime, by Drude's formula, is 169 fs.", "In μΩ cm, the resistivity is 1207 λ_tr over the square of the plasma energy in eV, times 0.84 for how fully 300 K excites the phonons, and times 0.88 for the rest: the current favours the states that scatter least, and the bands change within kT of the Fermi level. With only the temperature and the phonons' excitation changed, as in Ziman's formula, it rises by 0.434% per K at 300 K, and falls to 8.1 μΩ cm at 77 K, where that formula errs high. Half of the resistivity at 77 K comes from phonons under 24.5 meV.", "The mean free path, weighted by the current, is 24.0 nm. A square wire 8 nm wide along c, the best of three directions at right angles, would have 175 μΩ cm, if its walls scatter every electron diffusely. That isn't converged, so it isn't among the values.", "By Drude's formula, the resistivity is scaled from the plasma energy on the Fermi surface's mesh to the converged one. The mean free path isn't scaled, and its change with the mesh isn't given. With an eighth of the points on the mesh for the Fermi surface, the resistivity comes out 15% higher, and changes by up to 22% along single directions, and the wire's differs by 69%. The density of states on the mesh for the Fermi surface is 8% below the converged one, so λ is probably about as much too low. The figure that is given for the states at the Fermi level is the converged one, and not the mesh's. The phonons' own mesh wasn't refined. At q = (0, 0, 0.5), q = (0, 0.5, 0.5), q = (0.5, 0, 0.5) and q = (0.5, 0.5, 0.5) in the reciprocal axes of the cell that is given, where a distortion would double the primitive cell, the phonons are merely interpolated, so an instability there could be missed.", "The remaining notes are on the crystal's structure and ground state.", "The ground state's bands, in r²SCAN, touch or overlap only slightly, and that functional can close a real gap."], "on_the_method": {"known_error": "In our tests it gave 0.35 to 1.6 times the measured resistivities of 37 compounds, and typically 0.85 times. Those runs had passed the checks that this one failed."}}, "run_times": {"this_property": ["r²SCAN single point, 2 runs (8 atoms): 5 s (160 k-points) and 10 s (1,386 k-points) on 4 vCPUs (AMD EPYC).", "r²SCAN relaxation (8 atoms, 600 k-points, 5 steps): 7 s on 16 vCPUs (AMD EPYC).", "r²SCAN DFPT electron–phonon coupling with its ground state, Boltzmann resistivity and Eliashberg equations (8 atoms, 648 k-points, 24-point q-mesh, 12,288-point fine k- and q-mesh): 76 min on 60 vCPUs (Intel Xeon).", "Together these used 76 vCPU-hours."]}}